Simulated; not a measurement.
{"formula": "La4IrPdTe2", "space_group": "P2/m", "property": "relaxed structure and formation energy", "method": {"name": "r²SCAN+rVV10", "program": "our DFT code"}, "notes": ["A learned potential took the relaxation's first steps, and DFT finished it. No distortion of lower symmetry was looked for, except any that an order of spins or orbitals brings, so the crystal may be unstable against one.", "The values with spin–orbit coupling rest on a further run, with no atom moved and the spins started along c. All the others leave it out. In our tests on six compounds, our DFT code and VASP differed by 0.01 eV per atom on average in the coupling's effect on the formation energy.", "The hull is built from a list of measured and predicted phases of these elements, in the same method. Most of those were relaxed by a learned potential and then loosely by DFT, which in a few left the potential's cell as it was.", "In our tests the cohesive energies of 22 transition metals missed by 0.4 eV per atom on average, and a compound carries its elements' errors in proportion.", "The states at the Fermi level are averaged over about 0.1 eV.", "A label such as La1 counts that element's sites, in the structure's order.", "Our list of phases has no other structure of this formula, so none was compared."], "caution": "Some of these results are doubtful; see the notes after them.", "structure": {"cell": {"a": 7.432, "b": 4.285, "c": 8.029, "beta": 107.47}, "sites": [["La", "2m", 0.2496, 0, 0.786], ["La", "2n", 0.2296, 0.5, 0.2121], ["Ir", "1a", 0, 0, 0], ["Pd", "1e", 0.5, 0.5, 0], ["Te", "1f", 0, 0.5, 0.5], ["Te", "1g", 0.5, 0, 0.5]], "relaxed_in": "r²SCAN+rVV10", "before_relaxation": {"source": "a calculated one from the Alexandria database", "space_group": "P2/m", "cell": {"a": 7.467, "b": 4.315, "c": 8.076, "beta": 107.74}, "sites": [["La", "2m", 0.2501, 0, 0.7848], ["La", "2n", 0.2288, 0.5, 0.2126], ["Ir", "1a", 0, 0, 0], ["Pd", "1e", 0.5, 0.5, 0], ["Te", "1f", 0, 0.5, 0.5], ["Te", "1g", 0.5, 0, 0.5]]}}, "values": {"formation_energy_eV_per_atom": -1.285, "energy_above_hull_meV_per_atom": 56, "cohesive_energy_eV_per_atom": 5.53, "band_gap_eV": 0.0, "states_at_fermi_level_per_eV_per_atom": 0.76, "unenhanced_sommerfeld_coefficient_mJ_per_K2_per_mol_of_atoms": 1.79, "density_g_per_cm3": 7.55, "volume_Å3_per_atom": 30.49, "magnetic_order": "ferromagnetic", "kind_of_order_is_decided_in_this_method": false, "net_moment_μB_per_formula_unit": 0.25, "formation_energy_with_spin_orbit_eV_per_atom": -1.272, "band_gap_with_spin_orbit_eV": 0.0, "dimensions_of_bonding": 3, "is_polar": false, "nearest_neighbours_Å": {"La–Ir": 2.88, "La–Pd": 3.0, "La–Te": 3.26}, "neighbours": {"La1": "1 Ir at 2.88 Å, 2 Pd at 3.01 Å and 3 Te (2 at 3.28 and 1 at 3.36 Å)", "La2": "2 Ir at 2.94 Å, 1 Pd at 3.00 Å and 3 Te (1 at 3.26 and 2 at 3.34 Å)", "Ir": "6 La (2 at 2.88 and 4 at 2.94 Å) [octahedron, angles 87 to 93°]", "Pd": "6 La (2 at 3.00 and 4 at 3.01 Å) [octahedron, angles 85 to 95°]", "Te1": "6 La (2 at 3.26 and 4 at 3.28 Å) [TeLa₆ octahedron, angles 79 to 101°]", "Te2": "6 La (4 at 3.34 and 2 at 3.36 Å) [TeLa₆ octahedron, angles 80 to 100°]"}, "lowest_mixture_of_other_formulas": [{"formula": "La6IrTe5", "space_group": "C2/m", "share_of_atoms": 0.6, "formation_energy_eV_per_atom": -1.688, "structure_is_by_analogy": true}, {"formula": "La2IrPd", "space_group": "P2_1/m", "share_of_atoms": 0.3, "formation_energy_eV_per_atom": -0.82, "structure_is_from": "OQMD"}, {"formula": "LaPd", "space_group": "Cmcm", "share_of_atoms": 0.1, "formation_energy_eV_per_atom": -0.822, "structure_is_from": "the Materials Project"}], "energy_above_that_mixture_meV_per_atom": 56}, "notes_on_the_results": {"notes": ["Its moments are too faint for the states to be ranked, so the kind of order isn't decided.", "Through its 3 Te, each La shares edges with 3 La, and corners with 9 La (La–Te–La 79 to 180°). That count leaves out Ir and Pd.", "The formation energy is relative to double hcp La, fcc Ir, fcc Pd (ferromagnetic in r²SCAN+rVV10, unlike the real metal; the moments lower that metal by about 10 meV per Pd atom) and trigonal Te.", "DFT often gives a metal weak moments that the real one lacks, so this one's may not be real.", "Its states at the Fermi level have no value with spin–orbit coupling, since the ground state and the further runs with it and without it don't all have the same net moment, which may or may not be the coupling's doing."], "on_the_method": {"known_error": "On compounds with a large volume per atom in our tests, it missed measured formation enthalpies by 0.06 eV per atom and volumes by 1.7% on average. Its competing phases and elements may have used any of our builds. Put on one zero, their energies agreed within 0.13 meV per atom in nine of ten, but about one magnetic run in fifty ended in another state."}}, "run_times": {"relaxation_and_ground_state": ["The learned potential PET-MAD, first guess at the structure, which DFT may not use (8 atoms): 12 s on 4 vCPUs (AMD EPYC).", "Our DFT code, r²SCAN+rVV10 single point, 2 runs (8 atoms): 15 s (140 k-points, light settings) and 20 s (36 k-points, spin-polarised) on 4 vCPUs (AMD EPYC).", "Our DFT code, r²SCAN+rVV10 single point, 9 runs (spin-polarised): from 10 s (8 atoms, 140 k-points, light settings) to 53 s (16 atoms, 64 k-points, light settings) on 16 vCPUs, summing to 3.5 min.", "Our DFT code, r²SCAN+rVV10 relaxation (8 atoms, 168 k-points, spin-polarised, 5 steps): 31 s on 16 vCPUs (AMD EPYC).", "Our DFT code, r²SCAN+rVV10 single point with band energies (8 atoms, 384 k-points, bands at 261 k-points, spin-polarised): 63 s on 16 vCPUs (AMD EPYC).", "Our DFT code, r²SCAN+rVV10 single point with density of states (8 atoms, 80 k-points, 640-point k-mesh for the density of states, spin-polarised): 22 s on 16 vCPUs (AMD EPYC).", "Our DFT code, r²SCAN+rVV10+SOC single point with density of states (8 atoms, 80 k-points, 640-point k-mesh for the density of states): 79 s on 16 vCPUs (AMD EPYC).", "Together these used 1.9 vCPU-hours."]}}